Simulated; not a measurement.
{"formula": "SrCaMg2Sn2", "space_group": "P-3m1", "property": "band gap", "method": {"name": "HSE06, without phonons or spin–orbit coupling, but for the values that name the coupling", "program": "dft", "known_error": "In our tests HSE06 closed several narrow gaps, of up to 0.3 eV, and an optical one of 0.75 eV. A zero can also be false where the real crystal has a lower symmetry."}, "structure": {"cell": {"a": 4.942, "c": 8.063}, "sites": [["Sr", "1a", 0, 0, 0], ["Ca", "1b", 0, 0, 0.5], ["Mg", "2d", "1/3", "2/3", 0.3095], ["Sn", "2d", "1/3", "2/3", 0.7322]], "relaxed_in": "r²SCAN", "starting_structure": "a calculated one from the Alexandria database"}, "values": {"band_gap_eV": 0.0, "band_gap_with_spin_orbit_eV": 0.0}, "ground_state": {"method": "r²SCAN", "program": "dft", "energy_above_hull_meV_per_atom": 51, "band_gap_eV": 0.0, "band_gap_with_spin_orbit_eV": 0.0, "magnetic_order": "none"}, "notes_on_the_results": {"notes": ["When HSE06 is made self-consistent with spin–orbit coupling, there is still no gap."]}, "run_times": {"this_property": ["HSE06 single point with band energies (6 atoms, 144 k-points, bands at 1 k-point): 16 s on 16 vCPUs (AMD EPYC).", "r²SCAN+SOC single point with band energies (6 atoms, 196 k-points, with a search for the band edges over many further k-points): 8 s on 16 vCPUs (AMD EPYC).", "HSE06+SOC single point with band energies (6 atoms, 144 k-points, bands at 2 k-points): 3.4 min on 16 vCPUs (AMD EPYC).", "Together these used 60 vCPU-minutes."]}}